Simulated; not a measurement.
{"formula": "CePmO2Te", "space_group": "I4mm", "property": "refractive index and optical absorption", "method": {"name": "r²SCAN by independent particles, moved to HSE06's gap, without excitons, local fields, phonons or spin–orbit coupling", "program": "our DFT code", "known_error": "We have no test on magnets or with 4f electrons held in the core, and in our tests on 54 other crystals with direct gaps over 1.2 eV, it missed the refractive index measured below the gap by 3% on average."}, "notes": ["Spin–orbit coupling, which is left out, splits a partly filled f shell, and may change the gap and this spectrum markedly.", "Spin–orbit coupling, which is left out, may lower the onsets.", "The onsets share the error of HSE06's gap. We have no test on such magnets, and in our tests on 44 magnetic insulators of 3d metals HSE06 missed the measured gap by 0.7 eV on average.", "Coordinates of k are in the reciprocal axes of the conventional cell.", "The remaining notes are on the crystal's structure and ground state.", "Pm is calculated as trivalent, with its 4f electrons held in the core, so their moment and levels are left out. Its PAW file is pslibrary's, regenerated with an added f projector that was set by agreement with VASP.", "r²SCAN leaves the 4f electron of trivalent Ce at the Fermi level, which can make an insulator a metal. A partly filled 4f shell has several states in r²SCAN, and a calculation can end in one that is up to 0.1 eV per atom above the lowest.", "Beside the open 4f shell of trivalent Ce, Eu or Yb, the gap in r²SCAN usually opens at the 4f levels, and was 4 to 8 times too narrow in our tests on five oxides.", "The ground state's values with spin–orbit coupling are our DFT code's without it, plus the changes that VASP finds in r²SCAN, since our DFT code can't add it with our PAW files that hold 4f electrons in the core.", "r²SCAN can choose the wrong magnetic order, or give one to a crystal that really has none."], "caution": "Some of these results are doubtful; see the notes after them.", "structure": {"cell": {"a": 4.054, "c": 12.901}, "sites": [["Ce", "2a", 0, 0, 0], ["Pm", "2a", 0, 0, 0.3191], ["O", "4b", 0, 0.5, 0.4087], ["Te", "2a", 0, 0, 0.6623]], "relaxed_in": "r²SCAN", "starting_structure": "a calculated one from the Alexandria database"}, "values": {"refractive_index_at_long_wavelengths": 2.31, "electronic_permittivity": 5.33, "refractive_index_at_589_nm": 2.41, "refractive_index_at_589_nm_by_polarisation": {"across c": 2.45, "along c": 2.32}, "birefringence_at_long_wavelengths": 0.121, "birefringence_at_589_nm": 0.137, "abbe_number": null, "onset_of_direct_absorption_at_1_per_μm_eV": 2.81, "onset_above_band_gap_eV": 0.41, "onset_of_direct_absorption_at_10_per_μm_eV": 3.01, "direct_absorption_at_589_nm_per_μm": 0, "efficiency_of_an_ideal_solar_cell_0.5_μm_thick_by_direct_absorption_percent": 5.9}, "ground_state": {"method": "r²SCAN", "program": "our DFT code", "energy_above_hull_meV_per_atom": 0, "magnetic_order_without_the_4f_moments_of_Pm": "ferromagnetic", "kind_of_order_is_decided_in_this_method": false}, "notes_on_the_results": {"notes": ["Every transition is moved up by 2.08 eV, which makes the least direct gap 2.70 eV, as in HSE06. The band gap in HSE06 is 2.40 eV, and without phonons nothing is absorbed between the two.", "The transition across r²SCAN's least direct gap, at the zone-boundary point k = (0, 0, 1), is forbidden or nearly so: its Kane energy 2|p|²/m is under 0.01 eV. The first transition at that point whose mean Kane energy is 1 eV or more lies 1.58 eV higher.", "Some polarisation reaches 1 per μm at 2.75 eV, and at 2.89 eV all of them do, a spread of 0.14 eV. By axis, it is first reached at 2.79 eV across c and 2.86 eV along c.", "Up to 10 eV, the mean ε₂, smoothed by 0.1 eV, has peaks of 1.3 at 3.1 eV, 8.2 at 6.6 eV and 9.4 at 8.0 eV.", "The mean index rises by 0.0993 from 656 to 486 nm, for an Abbe number of 14.2, which doesn't count, since the crystal absorbs at or near those wavelengths.", "Sunlight (AM1.5G) offers 7.4 mA/cm² above the band gap of 2.40 eV, of which a film 500 nm thick on a mirror, with no reflection at its front, absorbs 3.1 by direct transitions. With only the radiative loss of a perfect absorber with that gap, a film's efficiency would be 5.9%. With so indirect a gap a real film also absorbs with a phonon's help, as silicon does, and could be far more efficient. That is as uncertain as the absorption near the edge.", "The shift exceeds the gap that it corrects, so the strength of the absorption near the edge is uncertain. Where that absorption is strong, the index is uncertain too, even at long wavelengths. In a magnet one shift for all transitions is crude, and those within an ion's own shell, which colour many such crystals, are missing. Its magnetic order, with its orbitals, has less symmetry than the given structure, and so adds to any difference between polarisations. Domains, or warmth, would average that part out. If p, d or f levels of Te form a band edge, spin–orbit coupling mixes them, which can brighten a weak or forbidden transition, though not one that parity forbids, and can shrink the spread between polarisations. The 4f electrons of Pm are held in the core, so every transition from or to them is missing, and the real crystal can absorb light below these onsets. r²SCAN misplaces the f levels of Ce, so the transitions from or to them are unreliable.", "The order of its spins splits polarisations that the given structure makes alike, so the spread of the onsets is unsure, and the birefringence may owe something to that order.", "The remaining notes are on the crystal's structure and ground state.", "The magnetic order is undecided, since an order that lay near or below parallel spins in rougher runs has no final run on this structure.", "A distortion to a lower symmetry strains the crystal by up to 0.3% and shifts atoms by up to 0.03 Å, which is averaged out in the structure that is given.", "The ground state's band edges weren't searched for again with spin–orbit coupling, so its gap with that may be too wide."]}, "run_times": {"this_property": ["Our DFT code, HSE06 single point with band energies (5 atoms, 64 k-points, bands at 5 k-points, spin-polarised): 6.8 min on 16 vCPUs (Intel Xeon).", "Our DFT code, r²SCAN single point with independent-particle optics, 2 runs (5 atoms, 405 k-points, spin-polarised): 3.6 min (1 k-point for the optics, 25 empty bands) and 11 min (38 empty bands, k·p interpolation between the k-points) on 4 vCPUs (Intel Xeon).", "Together these used 2.8 vCPU-hours."]}}